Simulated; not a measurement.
{"formula": "YNiSb", "space_group": "F-43m", "property": "relaxed structure and ground state", "method": {"name": "rVV10", "program": "VASP 6.6.1", "in_general": "The crystal is relaxed with density functional theory in VASP, a plane-wave PAW code, using rVV10, a nonlocal van der Waals functional, with spin. DFT starts from a learned potential's guess (PET-MAD or PET-OMat) where that lies near the starting structure, and from the starting structure too where the guess goes far. A few collinear magnetic orders are tried wherever a moment survives, and the relaxation keeps the starting symmetry unless such an order lowers it. All this is at 0 K, for perfectly ordered crystals, without zero-point energy, spin–orbit coupling or a Hubbard U. VASP gives the energies, forces and stresses, and our own optimiser moves the atoms and the cell, with the stress corrected for the finite cutoff."}, "values": {"volume_Å3_per_atom": 21.94, "density_g_per_cm3": 6.79, "formation_energy_eV_per_atom": -0.848, "band_gap_eV": 0.29, "least_direct_gap_eV": 1.11, "magnetic_order": "none"}, "structure": {"cell": {"a": 6.41}, "sites": [["Y", "4a", 0, 0, 0], ["Ni", "4c", 0.25, 0.25, 0.25], ["Sb", "4b", 0.5, 0.5, 0.5]], "relaxed_in": "rVV10", "starting_structure": "a measured one from the Crystallography Open Database", "before_relaxation": {"space_group": "F-43m", "cell": {"a": 6.312}, "sites": [["Y", "4a", 0, 0, 0], ["Ni", "4c", 0.25, 0.25, 0.25], ["Sb", "4b", 0.5, 0.5, 0.5]]}}, "measured": ["Measured at an unlisted temperature: a = 6.312 Å (Proc. Rare Earth Res. Conf., 11th 2, 642, 1974; COD 1523479). The relaxed volume is 4.7% larger."], "notes_on_the_results": {"notes": ["Relaxed YNiSb: space group F-43m, 3 atoms in the primitive cell, 21.94 Å³ per atom, 6.79 g/cm³", "Neighbours: Y has 4 Ni at 2.78 Å and 6 Sb at 3.20 Å. Ni has 4 Sb at 2.78 Å and 4 Y at 2.78 Å. Sb has 4 Ni at 2.78 Å and 6 Y at 3.20 Å.", "Formation energy: −0.848 eV per atom, from hcp Y (space group P6_3/mmc), ferromagnetic fcc Ni (space group Fm-3m) and rhombohedral Sb (space group R-3m).", "Magnetism: no moments survive from a start with parallel spins.", "Band gap (rVV10): 0.29 eV, indirect, from Γ to X. The least direct gap is 1.11 eV, at a point near k = (0.13, 0.04, 0.01). Here k is in the reciprocal axes of the conventional cell."]}, "run_times": {"this_calculation": ["VASP, rVV10 single point, 5 runs (3 atoms): from 18 s (5×5×5 k-mesh, light settings) to 2.0 min (4×4×4 k-mesh, spin-polarised, light settings) on 16 vCPUs, summing to 4.1 min.", "The learned potential PET-OMat, finite-difference Hessian to precondition DFT's relaxation (3 atoms): 4 s on 4 vCPUs (AMD EPYC).", "VASP, rVV10 relaxation (3 atoms, 5×5×5 k-mesh, 3 steps): 62 s on 16 vCPUs (AMD EPYC).", "VASP, rVV10 single point with band energies (3 atoms, 7×7×7 k-mesh, bands at 99 k-points): 55 s on 16 vCPUs (AMD EPYC).", "Together these used 97 vCPU-minutes."]}}